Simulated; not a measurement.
{"formula": "AgCu2PS4", "space_group": "I-42m", "property": "point defect", "of": {"defect": "Cu vacancy"}, "method": {"name": "HSE06 supercell at one k-point, with the atoms held where r²SCAN left them after a search in PBEsol, and corrected for its size", "program": "VASP 6.6.1, with our DFT code for the band gap and the permittivities, and pydefect 0.10.1 for the correction"}, "notes": ["Charges from +1 to −1 were calculated, in a supercell of 48 atoms whose images lie 10.0 Å apart. There, at one mean-value k-point, away from Γ, VASP relaxed six defect structures with PBEsol, and then, with r²SCAN, the best at each charge that the defect held. A relaxation stops, often at its first step in the second functional, once it is predicted to gain under 4 meV more in the first or 8 meV in the second, and that gain is counted. One that runs out of steps may have up to 50 meV left. The size correction (after Kumagai and Oba) uses a static permittivity of 9.8 to 10.0 by axis.", "The remaining notes are on the crystal's structure and ground state.", "r²SCAN puts Cu's and Ag's filled d levels too high, so such a compound's gap is typically 0.6 to 1.1 eV too narrow, and can close."], "caution": "Some of these results are doubtful; see the notes after them.", "structure": {"cell": {"a": 5.503, "c": 9.73}, "sites": [["Ag", "2a", 0, 0, 0], ["Cu", "4d", 0, 0.5, 0.25], ["P", "2b", 0, 0, 0.5], ["S", "8i", 0.2139, 0.2139, 0.3722]], "relaxed_in": "r²SCAN", "starting_structure": "a calculated one from the Alexandria database"}, "values": {"host_band_gap_eV": 2.53, "stable_charges": [0, -1], "transition_levels": [{"charges": "0/-1", "above_valence_band_eV": 0.1, "below_conduction_band_eV": 2.43, "kind": "shallow acceptor"}]}, "ground_state": {"method": "r²SCAN", "program": "our DFT code", "energy_above_hull_meV_per_atom": 0, "magnetic_order": "none"}, "notes_on_the_results": {"notes": ["VASP then ran HSE06 on two of the defect's structures and on the perfect cell, with the atoms held. Those are the states that were stable in r²SCAN or might become so, and the hybrid hasn't tested any other charge. The valence-band top is the perfect cell's highest level, moved by r²SCAN's step from its k-point to the true top, and the gap of 2.5 eV is HSE06's by our DFT code.", "As the Fermi level rises through the gap, the defect's charge goes from 0 to −1. (0/−1) is shallow: no deeper state of its hole was found, and a hydrogen-like model with a calculated band mass of 0.76 free-electron masses binds it by roughly 0.1 eV. No positive state was found to be stable in the gap.", "Counting from the valence-band top, the study from r²SCAN's energies, in the same gap, has (0/−1) shallow, about 0.1 eV from the valence-band top by a hydrogen-like model.", "At a charge of −1, its 4 nearest S (at first 2.30 Å away) move about 0.05 Å inwards.", "In HSE06 some of the charge is in a band at a charge of 0, so that state is left out.", "These further numbers aren't settled. A state at a charge of 0 isn't counted, since some of the charge is in a band. If it is counted, then by HSE06's own states, at 0 and −1, (0/−1) lies 0.19 eV above the valence-band top. The energy of so spread a hole depends on the cell. At its one k-point, the perfect crystal's highest filled level lies 0.15 eV below the valence-band top, and the hole gains up to 0.15 eV by exchange with itself.", "A shallow level's depth isn't the hybrid's own, since the model takes its mass and permittivity from the study in r²SCAN. HSE06 often makes so wide a gap too narrow, by a few tenths of an eV or, in the widest, by over 2 eV, so levels may lie further from one edge or both than is given, and one just inside the true gap may be missed.", "Another form of this crystal is 2 meV per atom lower, so this one may be unstable to a distortion that this supercell can't hold."], "on_the_method": {"known_error": "This sort of defect wasn't checked systematically, but donors' levels deeper than 0.1 eV were 0.3 eV from measured ones on average, and anion vacancies' 0.5 eV."}}, "run_times": {"this_property": ["Our DFT code, r²SCAN single point (8 atoms, 75 k-points): 4 s on 4 vCPUs (AMD EPYC).", "Our DFT code, HSE06 single point with band energies (8 atoms, 75 k-points, bands at 3 k-points): 39 s on 16 vCPUs (AMD EPYC).", "Our DFT code, r²SCAN single point with band energies (8 atoms, 147 k-points, bands at 4 k-points): 10 s on 4 vCPUs (AMD EPYC).", "Our DFT code, r²SCAN DFPT Γ-point phonons, permittivity and Born charges with their ground state (8 atoms, 5×5×5 k-mesh, further k-points of its own for the field's response): 34 s on 16 vCPUs (AMD EPYC).", "pydefect, finite-size charge corrections, 6 runs: 2 s each on 4 vCPUs, summing to 12 s.", "Its runs, timed or not, include those on the perfect crystal, and the semilocal search for the defect's structures."]}}